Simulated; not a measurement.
{"compound": "MoF6", "formula": "F6Mo", "g_per_mol": 209.9, "ligands_with_charges_guessed_from_their_bond_lengths": {"F": "[F-], bound by 1 F"}, "crystal": "The start is a measured structure (Levy et al., 1983, doi:10.1016/S0022-1139(00)81276-2; COD 1008212). As it's used here, it's in Pnma and is made of molecules, with 4 F6Mo in a primitive cell.", "method": "Plane-wave PAW DFT in VASP 6.6.1, at 520 eV, without spin–orbit coupling. rev-vdW-DF2 relaxed the crystal, with its cell and in its starting symmetry unless a mode at Γ proved clearly unstable, and the free molecule. r²SCAN-D4, r²SCAN+rVV10 and, in all but the dearest crystals, PBE0-D4 are single points on those structures. The compound is taken to stay this crystal and to evaporate whole: melting, other crystal forms, the loss of a ligand and decomposition weren't calculated, so a value doesn't show that it can be sublimed. Each molecule is in a cube that keeps it over 9 Å from its images, with a dipole correction. The crystal's k-mesh is 3×2×2 for its energies, in a primitive cell of 5.0×8.7×9.5 Å. PBE0's exact exchange is cut off at 7 Å in both phases. No larger or smaller molecule was tried in the vapour. Every method shares rev-vdW-DF2's harmonic vibrations. The crystal has no thermal expansion or disorder, which overstates the entropy of sublimation and the pressure. The gas is ideal, with one conformer and any mirror image. Above its melting point the real pressure is the liquid's, which is lower. The vibrations come from finite differences, of 0.015 Å in the gas and 0.015 Å in the crystal, in a cell of 112 atoms at one k-point, with Phonopy and no dipole–dipole correction. Imaginary modes count as real, and none as under 8 cm⁻¹.", "known_errors": ["In a check against measurements, rev-vdW-DF2 met our marks for enthalpies and temperatures, but missed our mark for changes between like compounds. They're mostly halides, carbonyls, cyclopentadienyls and β-diketonates, with no amide or alkoxide. Some vibrations, single points and gases' shapes were redone after its first scores.", "On 69 measured crystals the enthalpy's mean error was 13% in rev-vdW-DF2, 13% in r²SCAN-D4, 19% in r²SCAN+rVV10 and 11% in PBE0-D4, with biases of +8%, +3%, +17% and +3%. Part of that is the measurements', as two of one compound differ by 13% on average, in the 39 that have several. In rev-vdW-DF2 the change between 92 like pairs was off by 14 kJ/mol (81% of its mean size), with the right sign in 40 of the 53 changes of 10 kJ/mol or more.", "On 29, the kelvins at which a measured pressure is reached were off by 8%, 12%, 8% and 12%, in that order of methods, and the pressures by a mean 1.0, 1.6, 1.0 and 1.7 powers of ten. For the 16 metal-organics, hypothetical packings included, log10 of the calculated pressure over the measured one averaged +1.2, +1.9, +0.1 and +2.4, and 9 M(acac)3's entropies of sublimation were 12 to 20% too high, which r²SCAN+rVV10's high enthalpies offset.", "Hypothetical packings were off by 24% in 25 enthalpies and 15% in 6 temperatures, in rev-vdW-DF2. The worst temperature, ZrBr4's, was off by -44%.", "A second DFT program, our DFT code, repeated 44 early crystals' static energies on the same structures. It differed by a mean 1.5% in r²SCAN+rVV10, but was always lower in rev-vdW-DF2: by 4 to 7% for compounds with carbon, and by up to 18% for halides.", "In small crystals, 680 eV (six tested) or finer grids (five) moved the static energies by 0.6% at most. Another 3 Å on the least vacuum and the mesh's least repeat (eleven) moved them by up to 0.3%, or 2% in SbI3. A larger cell for the vibrations moved six crystals' entropies by up to 1.6%, and their lowest optical modes by up to 7%, but in 39 whose first cell had forces of over 0.04 eV/Å it moved the entropy by up to 6%, and in 17 of those a low mode by 10 to 58%. ", "For a random 30 early molecules of over 35 atoms, a longer search of the gas's shapes, from another seed, gained at most 0.6 kJ/mol (0.3% of the static energy). "], "spin": {"net_unpaired_electrons": "0", "about": "No other spin of the crystal's own molecule was calculated."}, "sublimation": [{"change": "MoF6, crystal → MoF6, gas", "static_energy_kJ_per_mol": {"rev-vdW-DF2": 36.8, "r²SCAN-D4": 42.6, "r²SCAN+rVV10": 53.0, "PBE0-D4": 36.6, "range": "16.4 kJ/mol, 39% of their mean size"}, "enthalpy_at_298_K_kJ_per_mol": {"rev-vdW-DF2": 31.8, "r²SCAN-D4": 37.6, "r²SCAN+rVV10": 48.0, "PBE0-D4": 31.6, "range": "16.4 kJ/mol, 44% of their mean size"}, "entropy_at_298_K_and_1_bar_J_per_mol_K": 152, "zero_point_change_kJ_per_mol": -2.3}], "vapour_pressure_over_the_crystal": {"°C": [-175, -125, -75, 25], "log10_Pa": {"rev-vdW-DF2": [-4.7, 1.5, 4.5, 7.4], "r²SCAN-D4": [-7.8, -0.6, 2.9, 6.4], "r²SCAN+rVV10": [-13.3, -4.2, 0.2, 4.5], "PBE0-D4": [-4.6, 1.5, 4.5, 7.4], "range": [8.7, 5.7, 4.3, 2.9]}, "K_at_which_it_is_133_Pa_(1_Torr)": {"rev-vdW-DF2": 157, "r²SCAN-D4": 184, "r²SCAN+rVV10": 232, "PBE0-D4": 156, "range": "76 K, 42% of their mean size"}}, "parts_of_the_first_static_energy_kJ_per_mol": {"parting_the_rigid_molecules_in_rev-vdW-DF2": 36.9, "their_relaxing_in_the_gas_in_rev-vdW-DF2": 0.0, "the_D4_term_of_r²SCAN-D4": 20.7, "the_D4_term_of_PBE0-D4": 40.4}, "in_rev-vdW-DF2": {"mean_bonds_Å": {"measured": {"Mo–F": 1.807}, "relaxed_crystal": {"Mo–F": 1.848}, "gas": {"Mo–F": 1.847}}, "crystal": {"density_g_per_cm3": 3.398, "short_contacts_between_molecules_Å": {"F···F": 2.95, "Mo···F": 3.64}, "lowest_optical_modes_at_Γ_cm-1": "30 35 36 39 40 46 48 56 59 59 60 62", "space_group": "Pnma", "hall_symbol": "-P 2ac 2n", "cell_Å_and_degrees": [9.487, 8.655, 4.997, 90.0, 90.0, 90.0], "fractional_sites": "Mo 0.6295 0.7500 0.0803; F 0.7467 0.7500 0.3762; F 0.5195 0.5994 0.2387; F 0.5120 0.7500 0.7855; F 0.7394 0.5991 0.9232"}, "gas": {"MoF6": {"search": "The learned potential OrbMol-v2 relaxed 8 shaken starts, with any groups turned, and no other isomer tried. DFT relaxed the shape that it has in the crystal's start, and the potential's lowest. They ended within 0.3 kJ/mol.", "ligand_atoms_at_bonding_distance": "Mo has 6 F", "dipole_D": 0.0, "symmetry_within_0.3_Å": {"symmetry_number": 24}, "lowest_modes_cm-1": "122 122 122 248 248 248 293 293 293 625 625 701", "structure_Å": "Mo 0.000 0.000 0.000; F -0.284 1.319 1.262; F -1.272 0.773 -1.094; F 1.309 1.037 -0.789; F 0.284 -1.319 -1.262; F -1.309 -1.037 0.789; F 1.272 -0.773 1.094"}}}, "doubts": ["Some of these results are doubtful; see the notes after them."], "notes_on_the_results": {"doubts": ["The relaxed volume is unusually far from the measured one."]}, "run_times": ["r²SCAN single point on a molecule, to choose its spin, in VASP (7 atoms): 53 s on 16 vCPUs (AMD EPYC).", "rev-vdW-DF2 relaxation of a crystal and its cell in VASP (28 atoms): 253 s on 16 vCPUs (AMD EPYC).", "rev-vdW-DF2 force constants of a crystal by finite differences in VASP (112 atoms): 2,895 s on 16 vCPUs (Intel Xeon).", "phonons and free energies from the force constants, in Phonopy (28 atoms): 3 s on 4 vCPUs (AMD EPYC).", "single points on a crystal, up to r²SCAN+rVV10, in VASP (28 atoms): 90 s on 16 vCPUs (AMD EPYC).", "single points on a crystal, up to PBE0, in VASP (28 atoms): 1,218 s on 16 vCPUs (AMD EPYC).", "rev-vdW-DF2 single point on a molecule in its crystal's shape, in VASP (7 atoms): 109 s on 16 vCPUs (AMD EPYC).", "a search of a molecule's shapes, with the learned potential OrbMol-v2 (7 atoms): 12 s on 8 vCPUs (AMD EPYC).", "rev-vdW-DF2 relaxation of a molecule in VASP, 2 runs (7 atoms): 351 to 610 s each on 16 vCPUs (AMD EPYC).", "rev-vdW-DF2 force constants of a molecule by finite differences in VASP (7 atoms): 370 s on 16 vCPUs (AMD EPYC).", "single points on a molecule, up to r²SCAN+rVV10, in VASP (7 atoms): 220 s on 16 vCPUs (AMD EPYC).", "single points on a molecule, up to PBE0, in VASP (7 atoms): 133 s on 16 vCPUs (AMD EPYC)."]}